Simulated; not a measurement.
{"material": "amorphous SiO₂/largely crystalline HfO₂ with an oxide layer of 75% La and 25% Al", "family": "dipole layers between amorphous silica and largely crystalline hafnia", "design": {"dopant": "La", "codopant": "Al", "share": 25}, "added_cations_1e14_per_cm2": {"Al": 1.81, "La": 5.44}, "method": "Learned potentials made this structure. NEP89 quenched the two films, and PET-MAD relaxed them, and then, with every mass set to 25 u, melted the middle of the stack at 5000 K, held it at 3200 K for 4.5 ps, cooled it to 1400 K in 9 ps and then to 100 K, and relaxed it. r²SCAN at 500 eV (PAW, Γ point, dipole correction) then relaxed it for up to 12 steps, towards 0.12 eV/Å. Atoms tagged 0 stayed where the potentials put them, and those tagged 2 moved as one body. The undoped stacks' and crystalline oxides' values were calculated beforehand in the DFT code, with the same PAW files. A threshold shift is the vacuum step of a blank, which is the same stack with a layer of HfO₂, less this stack's.", "check_against_measurements": "This method missed its check: for six elements, differences between mean shifts were 0.32 V off, where 0.25 was allowed and predicting no change gives 0.44. That supports a large change's direction, and not its size. The other quantities are unchecked. Measured with Al alone, in other stacks: +40 mV for each 10¹⁴/cm² (Suarez-Segovia et al., IEEE Electron Device Letters), and +0.12 V for 0.56 nm of its oxide (Zheng et al., IEEE Transactions on Electron Devices, 2022).", "limits": "There is no silicon channel, gate metal or fixed charge, and the layer was put at the interface by hand. The potentials have no explicit long-range electrostatics. PET-MAD's energies favour large dipoles more than r²SCAN's do, so it probably exaggerates differences between layers. The slab's free faces can set its gap. The melt's height is fixed by an assumed volume for each oxide, which the added thickness mostly repeats.", "note": "This is one small glass. Its step scatters from glass to glass by 0.6 to 1.2 V, depending on the layer, so only the mean of many is a prediction. A state's shares are as the DFT code divides it among the atoms, and another division would give other shares.", "zero_of_the_shifts": "The blank only adds HfO₂ to HfO₂, which should shift nothing, yet its vacuum step lies 0.26 ± 0.05 V from that of the stack with no layer, for an unknown cause. So the zero of these shifts is unsure by about that much, and those from the blank were mostly more negative than the measured ones.", "threshold_shift_of_all_cells_V": {"mean": -0.486, "standard_error": 0.073, "cells": 128, "mean_from_the_stack_with_no_layer": -0.221}, "r2SCAN": {"vacuum_step_hafnia_less_silica_eV": -1.869, "slab_gap_eV": 3.659, "highest_filled_state_shares": {"O": 0.95, "Si": 0.05, "Hf": 0.0, "Al": 0.0, "La": 0.01}, "lowest_empty_state_shares": {"O": 0.46, "Si": 0.0, "Hf": 0.54, "Al": 0.0, "La": 0.0}, "threshold_shift_V": 0.011, "largest_force_left_eV_per_angstrom": 0.09, "dopants": {"Al": {"effective_coordination_number": 3.95, "oxygen_bond_angstrom": 1.78, "share_of_its_oxygens_on_Si": 0.38, "share_of_its_oxygens_on_Hf": 0.5}, "La": {"effective_coordination_number": 5.59, "oxygen_bond_angstrom": 2.462, "share_of_its_oxygens_on_Si": 0.44, "share_of_its_oxygens_on_Hf": 0.56}}, "Si_O_Si_bridges": 42, "oxygens_on_one_Si": 12, "O_O_bonds": 0}, "structure_from_the_learned_potentials": {"cell_angstrom": [10.5, 10.5, 30.0], "elements": "O O Si O Si O O O O O Si Si O O O O O O O Si O O Si O O O O O Si O O O O Si O Si O Si O O Si O O O Si O O O Si O Si Si Si Si Si O O O O O O O O O Si Si Si Si O Si O Si Hf O O O Hf Hf O O O O O O Hf Hf O O O O O O O O O O O O O O O Hf Hf O O Hf Hf O O Hf Hf O O O Hf O O Hf Hf Hf O Hf O O O O O Hf O O Hf Hf O Hf O O O O Hf Hf O O Hf Hf O Al La O O La Al O O O O La La O O O O La La O", "tags": "00010011011110000011101100110101000001010110010010111111110011111000000011221221212122212111122122222211211112222122112211212112221121111212111211111111111111111111", "positions_angstrom": [[3.497, 2.172, 6.573], [4.709, 10.22, 8.9], [0.591, 2.062, 8.935], [7.472, 2.559, 9.602], [2.102, 1.363, 6.583], [1.678, 7.81, 5.476], [0.7, 2.135, 10.516], [3.65, 1.487, 14.132], [9.574, 1.588, 8.592], [3.734, 0.501, 11.556], [6.114, 3.385, 9.462], [10.014, 5.528, 12.303], [3.779, 3.617, 12.345], [1.025, 2.388, 5.918], [9.637, 4.157, 6.666], [4.038, 8.484, 6.128], [7.383, 0.137, 8.542], [5.687, 0.768, 6.733], [5.35, 6.6, 15.3], [4.775, 4.684, 11.726], [9.808, 6.184, 10.802], [10.448, 8.305, 9.208], [3.738, 9.928, 10.28], [8.662, 4.953, 12.989], [1.365, 6.654, 7.856], [8.922, 6.267, 8.287], [8.182, 8.142, 10.313], [2.198, 7.083, 10.036], [2.509, 8.99, 6.234], [8.524, 0.312, 10.751], [2.26, 10.498, 5.708], [2.189, 9.52, 10.136], [4.19, 7.248, 8.504], [8.236, 1.189, 9.41], [9.948, 6.637, 5.941], [6.011, 10.142, 7.875], [7.526, 5.428, 6.246], [3.834, 7.102, 10.023], [5.747, 3.474, 6.648], [7.683, 0.028, 14.74], [4.978, 2.168, 7.188], [0.139, 6.69, 13.256], [0.549, 4.268, 12.11], [4.911, 2.234, 8.831], [9.001, 5.64, 6.795], [0.922, 4.524, 16.085], [5.216, 6.1, 6.608], [1.629, 1.094, 8.132], [0.419, 2.637, 12.027], [0.963, 3.523, 8.295], [4.348, 5.88, 14.223], [9.318, 7.168, 9.603], [7.688, 9.319, 13.725], [2.779, 0.766, 12.932], [8.189, 9.365, 11.385], [4.328, 8.41, 10.868], [5.344, 5.595, 12.943], [1.554, 1.855, 12.854], [6.573, 4.87, 8.701], [2.074, 9.091, 7.786], [6.817, 9.389, 12.325], [5.916, 3.832, 10.98], [9.44, 2.265, 12.594], [6.23, 2.849, 13.909], [6.945, 6.842, 15.588], [6.244, 4.941, 7.094], [4.938, 7.596, 7.136], [1.471, 7.997, 8.781], [6.199, 8.6, 7.408], [1.042, 6.544, 6.257], [1.518, 5.007, 5.973], [0.704, 3.779, 6.693], [0.07, 8.156, 20.722], [0.823, 2.655, 20.444], [6.406, 6.546, 22.709], [9.906, 4.023, 22.52], [6.667, 3.777, 20.255], [8.156, 5.431, 23.002], [8.152, 9.31, 24.455], [9.868, 6.664, 19.57], [6.406, 4.022, 22.518], [8.104, 5.192, 20.96], [2.906, 6.546, 22.711], [6.087, 0.212, 18.577], [4.655, 5.432, 23.001], [1.154, 0.183, 22.987], [8.159, 6.871, 24.522], [4.36, 2.278, 17.115], [9.905, 1.303, 22.701], [2.452, 3.977, 18.486], [8.112, 0.126, 20.88], [7.659, 7.856, 14.504], [4.746, 5.339, 20.839], [4.653, 9.311, 24.459], [4.656, 6.87, 24.524], [1.28, 5.2, 20.819], [6.403, 9.274, 22.506], [4.654, 4.057, 24.47], [9.906, 6.549, 22.7], [4.654, 1.615, 24.516], [9.906, 9.277, 22.504], [6.406, 8.021, 24.092], [8.123, 3.208, 13.733], [4.05, 4.365, 14.923], [2.906, 9.272, 22.505], [9.525, 4.634, 16.481], [9.88, 4.452, 20.299], [9.808, 9.223, 19.308], [9.89, 1.131, 18.334], [1.154, 5.431, 23.0], [9.906, 8.019, 24.086], [1.156, 4.057, 24.472], [1.155, 1.615, 24.518], [9.76, 4.243, 18.342], [2.906, 8.02, 24.092], [2.905, 1.298, 22.7], [6.633, 5.205, 18.861], [6.332, 9.696, 20.278], [9.906, 2.765, 24.099], [6.405, 2.764, 24.098], [9.662, 6.649, 16.761], [9.826, 1.194, 20.276], [8.154, 4.057, 24.474], [6.997, 7.494, 17.054], [2.904, 4.022, 22.516], [4.592, 8.436, 19.967], [3.091, 6.752, 13.835], [4.654, 0.182, 22.986], [1.151, 6.87, 24.522], [6.405, 1.298, 22.703], [8.67, 7.788, 18.176], [2.65, 3.575, 20.358], [8.155, 1.615, 24.52], [2.975, 9.651, 20.287], [1.007, 10.368, 20.924], [4.621, 0.21, 20.923], [1.849, 7.954, 19.971], [1.154, 9.31, 24.458], [0.76, 10.088, 17.727], [8.155, 0.185, 22.986], [4.149, 6.159, 18.008], [7.15, 7.97, 19.622], [5.347, 6.648, 19.467], [2.905, 2.764, 24.096], [1.308, 8.299, 16.948], [5.184, 1.757, 18.579], [1.907, 7.977, 12.272], [2.142, 9.856, 13.39], [6.696, 2.724, 18.372], [1.76, 6.186, 18.025], [4.507, 2.964, 13.797], [9.121, 9.176, 12.784], [9.208, 9.315, 16.886], [4.211, 5.686, 10.611], [7.564, 5.319, 15.65], [2.211, 2.507, 16.271], [10.433, 8.261, 15.141], [8.552, 2.778, 20.4], [8.785, 2.904, 15.589], [4.635, 2.777, 19.981], [0.95, 0.609, 16.118], [7.995, 0.928, 16.894], [5.512, 4.373, 16.952], [2.479, 0.12, 18.642]]}, "structure_after_r2SCAN": {"cell_angstrom": [10.5, 10.5, 30.0], "elements": "O O Si O Si O O O O O Si Si O O O O O O O Si O O Si O O O O O Si O O O O Si O Si O Si O O Si O O O Si O O O Si O Si Si Si Si Si O O O O O O O O O Si Si Si Si O Si O Si Hf O O O Hf Hf O O O O O O Hf Hf O O O O O O O O O O O O O O O Hf Hf O O Hf Hf O O Hf Hf O O O Hf O O Hf Hf Hf O Hf O O O O O Hf O O Hf Hf O Hf O O O O Hf Hf O O Hf Hf O Al La O O La Al O O O O La La O O O O La La O", "tags": "00010011011110000011101100110101000001010110010010111111110011111000000011221221212122212111122122222211211112222122112211212112221121111212111211111111111111111111", "positions_angstrom": [[3.497, 2.172, 6.573], [4.709, 10.22, 8.9], [0.591, 2.062, 8.935], [7.472, 2.56, 9.6], [2.102, 1.363, 6.583], [1.678, 7.81, 5.476], [0.704, 2.137, 10.519], [3.732, 1.42, 14.134], [9.574, 1.588, 8.592], [3.764, 0.428, 11.589], [6.116, 3.382, 9.446], [10.162, 5.576, 12.245], [3.853, 3.562, 12.413], [1.025, 2.388, 5.918], [9.637, 4.157, 6.666], [4.038, 8.484, 6.128], [7.383, 0.137, 8.542], [5.687, 0.768, 6.733], [5.664, 6.432, 15.32], [4.786, 4.659, 11.754], [9.865, 6.164, 10.747], [10.448, 8.305, 9.208], [3.754, 9.902, 10.271], [8.807, 5.05, 12.944], [1.365, 6.654, 7.856], [8.922, 6.267, 8.287], [8.193, 8.133, 10.307], [2.198, 7.08, 10.036], [2.509, 8.99, 6.234], [8.526, 0.322, 10.756], [2.26, 10.498, 5.708], [2.216, 9.494, 10.134], [4.19, 7.248, 8.504], [8.236, 1.189, 9.41], [9.948, 6.637, 5.941], [6.011, 10.142, 7.875], [7.526, 5.428, 6.246], [3.828, 7.076, 10.004], [5.747, 3.474, 6.648], [7.96, -0.128, 14.796], [4.978, 2.168, 7.188], [0.371, 6.739, 13.141], [0.677, 4.288, 12.087], [4.911, 2.234, 8.831], [9.001, 5.64, 6.795], [1.291, 4.315, 16.023], [5.216, 6.1, 6.608], [1.629, 1.094, 8.132], [0.479, 2.661, 12.033], [0.963, 3.523, 8.295], [4.538, 5.788, 14.326], [9.335, 7.167, 9.594], [7.87, 9.22, 13.72], [2.806, 0.728, 12.947], [8.25, 9.356, 11.377], [4.372, 8.38, 10.84], [5.406, 5.56, 12.952], [1.607, 1.829, 12.839], [6.573, 4.87, 8.701], [2.074, 9.091, 7.786], [6.917, 9.353, 12.38], [5.899, 3.844, 10.952], [9.508, 2.36, 12.657], [6.373, 2.846, 13.98], [7.265, 6.693, 15.525], [6.244, 4.941, 7.094], [4.938, 7.596, 7.136], [1.471, 7.997, 8.781], [6.199, 8.6, 7.408], [1.042, 6.544, 6.257], [1.518, 5.007, 5.973], [0.704, 3.779, 6.693], [0.548, 8.032, 20.628], [1.288, 2.576, 20.378], [6.883, 6.45, 22.616], [10.383, 3.927, 22.426], [7.098, 3.716, 20.173], [8.632, 5.335, 22.908], [8.628, 9.214, 24.362], [10.346, 6.541, 19.48], [6.883, 3.926, 22.424], [8.56, 5.132, 20.866], [3.382, 6.449, 22.617], [6.536, 0.094, 18.513], [5.132, 5.336, 22.908], [1.631, 0.087, 22.894], [8.636, 6.775, 24.428], [4.775, 2.119, 17.074], [10.382, 1.206, 22.608], [2.858, 3.868, 18.388], [8.581, 0.031, 20.796], [7.876, 7.74, 14.441], [5.29, 5.258, 20.736], [5.13, 9.215, 24.366], [5.132, 6.774, 24.431], [1.749, 5.133, 20.738], [6.879, 9.178, 22.412], [5.13, 3.961, 24.377], [10.382, 6.452, 22.606], [5.13, 1.519, 24.422], [10.382, 9.181, 22.41], [6.883, 7.924, 23.998], [8.245, 3.367, 13.809], [4.24, 4.268, 14.984], [3.382, 9.176, 22.412], [9.919, 4.546, 16.407], [10.328, 4.399, 20.207], [10.253, 9.067, 19.235], [10.357, 1.028, 18.307], [1.631, 5.335, 22.907], [10.382, 7.923, 23.993], [1.633, 3.961, 24.379], [1.632, 1.518, 24.424], [10.162, 4.141, 18.263], [3.382, 7.924, 23.999], [3.381, 1.202, 22.606], [7.082, 5.09, 18.739], [6.81, 9.58, 20.2], [10.382, 2.668, 24.006], [6.882, 2.668, 24.004], [10.055, 6.546, 16.63], [10.272, 1.159, 20.234], [8.631, 3.961, 24.38], [7.374, 7.271, 17.024], [3.38, 3.925, 22.423], [5.059, 8.334, 19.899], [3.275, 6.713, 14.121], [5.13, 0.086, 22.892], [1.627, 6.774, 24.428], [6.882, 1.202, 22.61], [9.101, 7.638, 18.072], [3.083, 3.506, 20.27], [8.632, 1.519, 24.426], [3.454, 9.562, 20.194], [1.486, 10.277, 20.822], [5.097, 0.124, 20.826], [2.301, 7.901, 19.806], [1.63, 9.214, 24.364], [1.197, 9.928, 17.78], [8.632, 0.089, 22.893], [4.554, 6.049, 17.935], [7.607, 7.865, 19.534], [5.823, 6.569, 19.316], [3.382, 2.668, 24.002], [1.664, 8.207, 16.881], [5.592, 1.619, 18.553], [2.263, 7.848, 12.371], [2.135, 9.824, 13.431], [7.094, 2.597, 18.354], [2.172, 6.102, 17.826], [4.644, 2.883, 13.82], [9.249, 9.155, 12.719], [9.541, 9.22, 16.872], [4.139, 5.7, 10.718], [7.9, 5.166, 15.495], [2.535, 2.32, 16.382], [10.787, 8.552, 15.041], [9.0, 2.715, 20.333], [9.048, 2.848, 15.577], [5.031, 2.69, 19.912], [1.222, 0.352, 16.086], [8.402, 0.863, 16.87], [5.865, 4.201, 16.896], [2.96, 0.061, 18.542]]}, "run_times": ["melt and quench of 2 cells with the learned potential PET-MAD, 64 runs (164 atoms): 2,437 to 4,564 s each on 4 vCPUs (AMD EPYC, Intel Xeon).", "r²SCAN relaxation, 128 runs (164 atoms): 139 to 1,220 s each on 16 vCPUs (AMD EPYC, Intel Xeon).", "HSE06 single point, 4 runs (164 atoms): 522 to 1,167 s each on 16 vCPUs (AMD EPYC, Intel Xeon)."]}